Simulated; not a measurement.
{"formula": "BaClF", "space_group": "P4/nmm", "property": "the elastic constants, and the bulk, shear and Young's moduli, in a hybrid", "method": {"name": "small strains in a hybrid, starting from the crystal as relaxed in B3LYP", "program": "dft", "run_in": "B3LYP", "as_run": ["The DFT code strained the relaxed crystal in B3LYP. Its stresses are corrected for a coarse k-mesh by runs of r²SCAN."], "in_general": "The crystal is strained slightly along each independent direction, in the hybrid that relaxed it and its own magnetic order. Each cell's atoms are relaxed on a coarse k-mesh, and r²SCAN's change of stress on a fine one corrects for that, except in a magnetic or correlated insulator, or where a strain nearly closes r²SCAN's gap. The moduli are Hill's means at 0 K. The DFT code relaxes the crystal and each strained cell's atoms, and gives the stresses. Our own scripts combine them and fit the constants."}, "notes": ["The DFT code strained the relaxed crystal in B3LYP. Its stresses are corrected for a coarse k-mesh by runs of r²SCAN."], "structure": {"origin_choice": 2, "cell": {"a": 4.463, "c": 7.369}, "sites": [["Ba", "2c", 0.25, 0.25, 0.2027], ["Cl", "2c", 0.25, 0.25, 0.6476], ["F", "2a", 0.75, 0.25, 0]], "relaxed_in": "B3LYP", "starting_structure": "a measured one from the Crystallography Open Database"}, "values": {"bulk_modulus_in_GPa": 41, "shear_modulus_in_GPa": 18, "Young's_modulus_in_GPa": 48}, "notes_on_the_results": {"notes": ["Elastic constants in GPa (atoms relaxed under strains of about 1%, x along a and y in the plane of a and b): C₁₁ = 69.2, C₁₂ = 21.8, C₁₃ = 32.3, C₃₃ = 57.5, C₄₄ = 18.5, C₆₆ = 20.3.", "A polycrystal, by Hill's mean: bulk modulus 41.0 GPa, shear modulus 18.4 GPa, Young's modulus 47.9 GPa, Poisson's ratio 0.30.", "Held at B3LYP's lattice and not its own, and with its atoms relaxed, r²SCAN gives a bulk modulus of 36.8 GPa and a shear modulus of 18.3 GPa."]}, "run_times": {"this_calculation": ["r²SCAN relaxation in a fixed cell for the elastic constants, 5 runs (6 atoms, 128 k-points): from 11 s (4 steps) to 27 s (5 steps) on 4 vCPUs, summing to 1.7 min.", "B3LYP relaxation in a fixed cell for the elastic constants, 4 runs (6 atoms, 32 k-points): from 16 s (3 steps) to 30 s (4 steps) on 16 vCPUs (AMD EPYC), summing to 93 s.", "r²SCAN single point for the elastic constants, 8 runs (6 atoms): from 2 s (32 k-points) to 5 s (128 k-points) on 4 vCPUs (AMD EPYC), summing to 31 s.", "Together these used 34 vCPU-minutes."]}}